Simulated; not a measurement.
{"formula": "C2H10F7N2Ta", "space_group": "C2/c", "property": "band gap", "method": {"name": "HSE06, without phonons or spin–orbit coupling, but for the values that name the coupling", "program": "dft", "known_error": "In our tests on crystals of molecules or rare-gas atoms, HSE06's gap was 2 to 4.6 eV narrower than our G₀W₀'s and 3.8 narrower than one measured band gap, though 0.3 above one edge of absorption."}, "notes": ["The change that spin–orbit coupling makes to the gap is from HSE06 made self-consistent with it.", "Coordinates of k are in the reciprocal axes of the conventional cell."], "structure": {"cell": {"a": 9.697, "b": 7.565, "c": 11.463, "beta": 107.13}, "sites": [["N", "8f", 0.1617, 0.0102, 0.4425], ["H", "8f", 0.1095, 0.1277, 0.0819], ["H", "8f", 0.113, 0.1056, 0.5973], ["H", "8f", 0.124, 0.0819, 0.8743], ["H", "8f", 0.149, 0.1326, 0.4017], ["H", "8f", 0.2695, 0.0139, 0.9844], ["Ta", "4e", 0, 0.5498, 0.25], ["C", "8f", 0.0801, 0.0033, 0.0329], ["F", "4e", 0, 0.8166, 0.25], ["F", "8f", 0.0902, 0.3426, 0.3461], ["F", "8f", 0.0881, 0.3668, 0.9196], ["F", "8f", 0.1781, 0.4319, 0.7113]], "relaxed_in": "r²SCAN+rVV10", "starting_structure": "a measured one from the Crystallography Open Database"}, "values": {"band_gap_eV": 7.64, "gap_type": "indirect", "valence_top_at": "zone-boundary point k = (1, 0, 0)", "conduction_bottom_at": "Γ", "least_direct_gap_eV": 7.69, "least_direct_gap_at": "zone-boundary point k = (0.5, 0.5, 0)", "band_gap_with_spin_orbit_eV": 7.54, "least_direct_gap_with_spin_orbit_eV": 7.58}, "ground_state": {"method": "r²SCAN+rVV10", "program": "dft", "energy_above_hull_meV_per_atom": 0, "band_gap_eV": 6.12, "band_gap_with_spin_orbit_eV": 6.01, "magnetic_order": "none"}, "run_times": {"this_property": ["HSE06 single point with band energies, 2 runs (44 atoms): 33 s (15 k-points, bands at 3 k-points) and 44 s (16 k-points, bands at 4 k-points) on 16 vCPUs (Intel Xeon).", "HSE06+SOC single point with band energies (44 atoms, 15 k-points, bands at 3 k-points): 2.0 min on 32 vCPUs (Intel Xeon).", "Together these used 83 vCPU-minutes."]}}